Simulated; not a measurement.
{"formula": "Ca2ScWO6", "space_group": "C2/m", "property": "band gap and magnetic moments under pressure", "method": {"name": "r²SCAN+U (U = 3 eV on W), from cells of slightly less and more volume with the shape and atoms relaxed, at 0 K", "program": "dft", "known_error": "In our tests of r²SCAN on nine mostly stiff crystals without moments, the gap's dE/d ln V was on average 1.0 eV from the measured one and its dE/dP 7 meV per GPa, though a soft crystal's error per GPa can be many times that, and those tests say nothing of a magnet's slopes."}, "notes": ["The slopes leave out spin–orbit coupling, which can change them.", "The remaining notes are on the crystal's structure and ground state.", "The gap in r²SCAN+U may be too narrow, but a U on Mo or W can also open a gap in a crystal that is really a metal.", "The magnetic orders were compared without spin–orbit coupling, which is strong on W, and can change which is lowest.", "r²SCAN+U can choose the wrong magnetic order, or give one to a crystal that really has none.", "A U can give moments to a compound with one d electron that really has none, as it does the metal SrVO₃, and VO₂, whose ions really pair."], "caution": "The crystal's structure or ground state is in some doubt; see the notes after the results.", "values": {"gap_slope_with_pressure_meV_per_GPa": -7.2, "gap_slope_with_log_volume_eV": 1.19, "least_direct_gap_slope_with_log_volume_eV": 1.02, "log_moment_slope_with_log_volume": 0.26, "hydrostatic_bulk_modulus_GPa": 167}, "structure": {"cell": {"a": 9.564, "b": 5.631, "c": 5.593, "beta": 125.75}, "sites": [["Ca", "4i", 0.2492, 0, 0.7742], ["Sc", "2a", 0, 0, 0], ["W", "2d", 0, 0.5, 0.5], ["O", "4i", 0.2645, 0, 0.3686], ["O", "8j", 0.059, 0.254, 0.805]], "relaxed_in": "r²SCAN+U (U = 3 eV on W)", "starting_structure": "a calculated one from the Alexandria database"}, "ground_state": {"method": "r²SCAN+U", "program": "dft", "energy_above_hull_meV_per_atom": 34, "band_gap_eV": 1.32, "band_gap_with_spin_orbit_eV": 1.29, "magnetic_order": "antiferromagnetic"}, "notes_on_the_results": {"notes": ["With 2% less and more volume (steps of 0.02 in ln V), and the shape and atoms relaxed, in the same magnetic order, the pressure changes by +3.49 and −3.19 GPa, which is a bulk modulus of 167 GPa. Each 1% of volume changes a by 0.34%, b by 0.38% and c by 0.24%, and the angles too.", "The r²SCAN+U gap changes by −23 meV when squeezed and by +24 meV when stretched, so dE/d ln V is 1.19 eV and dE/dP is −7.2 meV per GPa.", "The least direct gap changes by −20 meV when squeezed and by +21 meV when stretched, so its dE/d ln V is 1.02 eV and its dE/dP is −6.1 meV per GPa.", "The integral of the spin density's size, which is 0.11 μB per atom, changes by −0.51% when squeezed and by +0.53% when stretched, so d ln m/d ln V is 0.26.", "The remaining notes are on the crystal's structure and ground state.", "The lowest calculated mixture of competing phases rests on the fitted energy of W, with which that metal's compounds are usually off by 0.1 eV for each of its atoms, and seldom by over 0.3. Alloys and other metal-rich compounds of W are left out in r²SCAN+U, and one of them might lower the mixture."]}, "run_times": {"this_property": ["r²SCAN+U relaxation in a fixed cell, 9 runs (20 atoms, 150 k-points, spin-polarised): from 48 s (4 steps) to 3.2 min (6 steps) on 16 vCPUs, summing to 16 min.", "r²SCAN+U single point with band energies, 3 runs (20 atoms, 150 k-points, spin-polarised): from 35 s (bands at 94 k-points) to 74 s (bands at 67 k-points) on 16 vCPUs, summing to 2.6 min.", "Together these used 5.0 vCPU-hours."]}}